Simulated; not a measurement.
{"formula": "ScPaS4", "space_group": "C2/m", "property": "refractive index and optical absorption", "method": {"name": "r²SCAN+rVV10 by independent particles, moved to HSE06's gap, without excitons, local fields, phonons or spin–orbit coupling", "program": "dft", "known_error": "In our tests on 54 crystals with direct gaps over 1.2 eV, it missed the refractive index measured below the gap by 3% on average, while Abbe numbers were about a quarter too high, and absorption near the edge was often only half the measured."}, "notes": ["Local fields would lower the index and the absorption most for light polarised perpendicular to its layers. In our tests on four layered semiconductors, that index less the one within the layers was 0.2 to 0.6 too high, so a large birefringence may be half the real one, and a small one many times too small or of the wrong sign. If p, d or f levels of Pa form a band edge, spin–orbit coupling mixes them, which can brighten a weak or forbidden transition, though not one that parity forbids, and can shrink the spread between polarisations. r²SCAN+rVV10 misplaces the f levels of Pa, so the transitions from or to them are unreliable.", "The onsets share the error of HSE06's gap. In our three tests on gaps that end in an empty f level, HSE06 without spin–orbit coupling lay 0 to 1.1 eV above the measured optical gap.", "Coordinates of k are in the reciprocal axes of the conventional cell.", "The remaining notes are on the crystal's structure and ground state.", "Few compounds of Pa have been made, so a missing competing phase is likelier than usual.", "The gap in r²SCAN+rVV10 is typically 20 to 30% too narrow, by our tests.", "With spin–orbit coupling a gap in r²SCAN+rVV10 is usually too narrow, so it needn't be nearer the real one than the gap without."], "values": {"refractive_index_at_long_wavelengths": 2.51, "electronic_permittivity": 6.31, "refractive_index_at_589_nm": 2.72, "refractive_index_at_589_nm_by_polarisation": {"nearly perpendicular to the bc plane": 2.4, "along b": 2.82, "at 4° from c": 2.91}, "birefringence_at_long_wavelengths": 0.386, "birefringence_at_589_nm": 0.507, "abbe_number": null, "onset_of_direct_absorption_at_1_per_μm_eV": 2.68, "onset_above_band_gap_eV": 0.29, "onset_of_direct_absorption_at_10_per_μm_eV": 3.11, "direct_absorption_at_589_nm_per_μm": 0, "efficiency_of_an_ideal_solar_cell_0.5_μm_thick_by_direct_absorption_percent": 8.1}, "structure": {"cell": {"a": 13.395, "b": 3.932, "c": 6.573, "beta": 119.72}, "sites": [["Sc", "2a", 0, 0, 0], ["Pa", "2d", 0, 0.5, 0.5], ["S", "4i", 0.1211, 0, 0.7923], ["S", "4i", 0.384, 0, 0.7198]], "relaxed_in": "r²SCAN+rVV10", "starting_structure": "a calculated one from the Alexandria database"}, "ground_state": {"method": "r²SCAN+rVV10", "program": "dft", "energy_above_hull_meV_per_atom": 54, "magnetic_order": "none"}, "notes_on_the_results": {"notes": ["Every transition is moved up by 0.89 eV, which makes the least direct gap 2.39 eV, as in HSE06. That is also its band gap, to within 0.02 eV.", "The transition across r²SCAN+rVV10's least direct gap, at the zone-boundary point k = (1, 0, −0.5), is forbidden or nearly so: its Kane energy 2|p|²/m is under 0.01 eV. The first transition at that point whose mean Kane energy is 1 eV or more lies 2.52 eV higher.", "Some polarisation reaches 1 per μm at 2.64 eV, and at 3.04 eV all of them do, a spread of 0.40 eV. The first polarisation lies along b and the last perpendicular to the bc plane, 90° apart.", "Up to 9 eV, the mean ε₂, smoothed by 0.1 eV, has peaks of 8.3 at 4.1 eV, 9.1 at 4.8 eV and 6.3 at 6.7 eV.", "The mean index rises by 0.2220 from 656 to 486 nm, for an Abbe number of 7.7, which doesn't count, since the crystal absorbs at or near those wavelengths.", "Sunlight (AM1.5G) offers 7.7 mA/cm² above the band gap of 2.38 eV, of which a film 500 nm thick on a mirror, with no reflection at its front, absorbs 4.3. With only the radiative loss of a perfect absorber with that gap, a film's efficiency would be 8.1%.", "Spin–orbit coupling, which is left out, narrows the band gap by 0.11 eV, but hardly changes the least direct one."]}, "run_times": {"this_property": ["HSE06 single point with band energies (6 atoms, 108 k-points, bands at 5 k-points): 83 s on 16 vCPUs (Intel Xeon).", "r²SCAN+rVV10 single point with independent-particle optics (6 atoms, 120 k-points, 60-point k-mesh for the optics, 69 bands, k·p interpolation between the k-points): 72 s on 4 vCPUs (Intel Xeon).", "r²SCAN+rVV10 single point with independent-particle optics (6 atoms, 120 k-points, 1 k-point for the optics, 27 empty bands): 39 s on 4 vCPUs (Intel Xeon).", "Together these used 30 vCPU-minutes."]}}